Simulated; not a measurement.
{"formula": "Ca6Ge2ON", "space_group": "Fm-3m", "property": "optical response and colour of a metal", "method": {"name": "r²SCAN", "program": "dft", "known_error": "In our tests on 21 metals, its reflectance near 633 nm missed the measured one by 4 percentage points in the median, but by 19 to 28 in copper, TiN and AuAl₂, and in an earlier test by 38 in VN."}, "notes": ["The spectrum is that of independent particles, without local fields or spin–orbit coupling. The free electrons' damping isn't calculated, but taken as 0.1 eV. The transitions between bands are smeared by 0.1 eV, and their lifetimes, which would smooth peaks and dips, are left out.", "A reflectance is a flat surface's at normal incidence, and the colour is that of its mirror reflection in daylight. They and ε are means over polarisations. The film is free-standing and has that mean ε, and the sunlight is AM1.5G. The sphere is far smaller than the wavelength, and a value for a range is a mean over photon energy.", "The lowest plasmon is taken as the first energy at which ε₁ rises through zero with an ε₂ under 2, or under 5 if that zero is sharp. The strongest peak of energy loss can lie far higher. Over 8 eV ε₁ often grazes zero, so the plasmon can be many eV wide, and another zero could have counted. Its energy hasn't been tested against measurement."], "structure": {"cell": {"a": 9.49}, "sites": [["Ca", "24e", 0.2519, 0, 0], ["Ge", "8c", 0.25, 0.25, 0.25], ["O", "4a", 0, 0, 0], ["N", "4b", 0.5, 0.5, 0.5]], "relaxed_in": "r²SCAN", "starting_structure": "a calculated one from the Alexandria database"}, "values": {"unscreened_plasma_energy_of_free_electrons_eV": 2.74, "lowest_plasmon_eV": 10.45, "interband_onset_eV": null, "reflectance_percent": {"450 nm": 31, "550 nm": 27, "633 nm": 22, "650 nm": 21}, "permittivity_at_633_nm": {"ε1": 7.3, "ε2": 1.6}, "interband_ε2": {"0.5 eV": 7.8, "0.75 eV": 3.7, "1 eV": 2.6, "1.25 eV": 2.0, "1.5 eV": 1.1, "2 eV": 1.7, "3 eV": 7.0, "5 eV": 6.8}, "colour_CIELAB": {"L*": 58, "a*": -4, "b*": -7, "C*": 8}, "sunlight_absorbed_by_an_opaque_piece_percent": 71, "daylight_through_a_10_nm_film_percent": 65, "absorption_of_a_small_sphere_in_water_um2_per_um3": {"400 to 700 nm": 7.0, "700 to 1350 nm": 11}, "mean_interband_ε2_from_800_to_2500_nm": 2.9}, "ground_state": {"method": "r²SCAN", "program": "dft", "energy_above_hull_meV_per_atom": 0, "magnetic_order": "none"}, "notes_on_the_results": {"notes": ["The mean ε₁ first rises through zero at 1.14 eV, but with an ε₂ of 2.7 that is too damped to count as a plasmon. With such a loss a zero counts only if its width is under a fifth of its energy, and this one's width is 0.45 eV. The lowest zero that is sharp, or has little loss, is the plasmon at 10.45 eV.", "Up to 8 eV, the mean ε₂ of the transitions between bands has local peaks of 16 at 3.9 eV and 3.3 at 7.0 eV. It is already over 1 at 0.3 eV, the lowest energy that is looked at, so no onset is given. But it falls under 1 higher up. Counting only energies below 5 eV, it stays there longest from 1.58 eV, and that stretch ends at 1.84 eV. A clear window, in which it stays under 1 just above the plasmon, is looked for only where the plasmon lies under 5 eV.", "Between 0.5 and 5 eV, a small sphere of it in water absorbs with its most prominent peak at 0.96 eV, where its cross-section for each volume is 27 μm² per μm³ and ε is −2.7 + 3.6i. By 5 eV that cross-section has risen further, to 79. The sphere's plasmon needs ε₁ near −3.5 and a small ε₂."]}, "run_times": {"this_property": ["r²SCAN single point with independent-particle optics (10 atoms, 7×7×7 k-mesh, 141 bands, k·p interpolation between the k-points): 55 s on 4 vCPUs (AMD EPYC)."]}}